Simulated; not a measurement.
{"formula": "Ba3MgPtO6", "space_group": "R-3c", "property": "electric field gradients and quadrupole couplings", "method": {"name": "r²SCAN", "program": "dft", "known_error": "In our tests on 74 crystals, 83 quadrupole couplings of various elements lay typically 10% from the measured ones, and within 25% four times in five, though small ones can be far off."}, "notes": ["The gradients are for atoms at rest. Vzz is the tensor's principal value of largest size. A coupling is the size of eQVzz/h, for the isotope's tabulated quadrupole moment Q (Stone, IAEA, INDC(NDS)-0833, 2021).", "Spin–orbit coupling is left out, which can move the gradients at and beside Pt. In our tests it moved some heavy elements' by next to nothing, and Bi's in Bi₂Se₃ by over half.", "The remaining notes are on the crystal's structure and ground state.", "In our tests on compounds of Rh, Ir, Pd, Pt or Au with oxygen or a halogen, the gap in r²SCAN was typically 30 to 50% narrower than HSE06's, which may itself be too wide.", "With spin–orbit coupling a gap in r²SCAN is usually too narrow, so it needn't be nearer the real one than the gap without."], "structure": {"cell": {"a": 10.156, "c": 11.356}, "sites": [["Ba", "18e", 0.3633, 0, 0.25], ["Mg", "6a", 0, 0, 0.25], ["Pt", "6b", 0, 0, 0], ["O", "36f", 0.0172, 0.1619, 0.3836]], "relaxed_in": "r²SCAN", "starting_structure": "a guess, made by putting other elements into another crystal's structure, and relaxing or resizing it with learned potentials"}, "values": {"sites": {"Ba": {"Vzz_1e21_V_per_m2": 11.5, "asymmetry": 0.32, "isotope": "137Ba", "quadrupole_coupling_size_MHz": 65.8, "highest_NQR_line_MHz": 33.5}, "Mg": {"Vzz_1e21_V_per_m2": -1.3, "asymmetry": 0.0, "Vzz_axis": "along c", "isotope": "25Mg", "quadrupole_coupling_size_MHz": 6.24, "highest_NQR_line_MHz": 1.87}, "Pt": {"Vzz_1e21_V_per_m2": null}, "O": {"Vzz_1e21_V_per_m2": 11.3, "asymmetry": 0.13, "isotope": "17O", "quadrupole_coupling_size_MHz": 7.01, "highest_NQR_line_MHz": 2.09}}}, "ground_state": {"method": "r²SCAN", "program": "dft", "energy_above_hull_meV_per_atom": 0, "magnetic_order": "none"}, "notes_on_the_results": {"notes": ["In 10²¹ V/m², Vzz comes out as +0.17 (asymmetry 0.00) at Pt. That isn't given as a value, since it's what is left of large parts that cancel, on which our codes have disagreed."]}, "run_times": {"this_property": ["r²SCAN single point with electric field gradients (22 atoms, 128 k-points): 19 s on 4 vCPUs (AMD EPYC)."]}}